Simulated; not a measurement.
{"formula": "RbYS2", "space_group": "R-3m", "property": "refractive index and optical absorption", "method": {"name": "r²SCAN+rVV10 by independent particles, moved to HSE06's gap, without excitons, local fields, phonons or spin–orbit coupling", "program": "dft", "known_error": "In our tests on 54 crystals with direct gaps over 1.2 eV, it missed the refractive index measured below the gap by 3% on average, while Abbe numbers were about a quarter too high, and absorption near the edge was often only half the measured."}, "notes": ["The onsets share the error of HSE06's gap. In our tests on 150 semiconductors to which it gave 1 to 4 eV, HSE06 missed the measured gap by 0.3 eV on average, and was up to about 1 eV too narrow in ionic ones.", "Coordinates of k are in the reciprocal axes of the conventional cell.", "The remaining notes are on the crystal's structure and ground state.", "The gap in r²SCAN+rVV10 is typically 20 to 30% too narrow, by our tests."], "structure": {"cell": {"a": 4.046, "c": 22.828}, "sites": [["Rb", "3a", 0, 0, 0], ["Y", "3b", 0, 0, 0.5], ["S", "6c", 0, 0, 0.2313]], "relaxed_in": "r²SCAN+rVV10", "starting_structure": "a measured one from the Crystallography Open Database"}, "values": {"refractive_index_at_long_wavelengths": 2.13, "electronic_permittivity": 4.53, "refractive_index_at_589_nm": 2.22, "refractive_index_at_589_nm_by_polarisation": {"across c": 2.25, "along c": 2.16}, "birefringence_at_long_wavelengths": 0.076, "birefringence_at_589_nm": 0.095, "abbe_number": 16, "onset_of_direct_absorption_at_1_per_μm_eV": 4.0, "onset_above_band_gap_eV": 0.73, "onset_of_direct_absorption_at_10_per_μm_eV": 4.04, "direct_absorption_at_589_nm_per_μm": 0, "efficiency_of_an_ideal_solar_cell_0.5_μm_thick_by_direct_absorption_percent": 0.0}, "measured": ["The measured optical gap is 4.04 eV, at room temperature, from photoluminescence excitation spectra, on an Eu-doped single crystal, taken here to be of the form with space group R-3m (Jarý et al., Materials, 2015).", "A measured optical gap includes the effect of vibrations, which usually narrow it, by as much as 1 eV in the widest gaps. The exciton's binding lowers it too, and only some calculations include that. It can lie above a calculated one where the gap is indirect or forbidden, or where it is read from a Tauc plot, which depends on the kind of transition that is assumed."], "ground_state": {"method": "r²SCAN+rVV10", "program": "dft", "energy_above_hull_meV_per_atom": 0, "magnetic_order": "none"}, "notes_on_the_results": {"notes": ["Every transition is moved up by 0.68 eV, which makes the least direct gap 4.00 eV, as in HSE06. The band gap in HSE06 is 3.26 eV, and without phonons nothing is absorbed between the two.", "The transition across r²SCAN+rVV10's least direct gap, at the zone-boundary point k = (0, 0.5, 1), is allowed: its Kane energy 2|p|²/m is 3.38 eV, as a mean over polarisations (3.6 across c and 3.0 along c). That is summed over the 2 transitions within about 0.03 eV of the lowest.", "Up to 11 eV, the mean ε₂, smoothed, has peaks of 6.8 at 4.7 eV, 7.5 at 7.0 eV, 7.0 at 8.1 eV and 3.6 at 9.9 eV."]}, "run_times": {"this_property": ["HSE06 single point with band energies (4 atoms, 100 k-points, bands at 2 k-points): 12 s on 16 vCPUs (AMD EPYC).", "r²SCAN+rVV10 single point with independent-particle optics, 2 runs (4 atoms, 196 k-points): 5 s (1 k-point for the optics, 15 empty bands) and 30 s (26 empty bands) on 4 vCPUs (AMD EPYC).", "Together these used 5.5 vCPU-minutes."]}}